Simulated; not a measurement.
{"formula": "PrRe4Si2", "space_group": "Cmmm", "property": "surface energy and work function", "of": {"face": "(0 1 0)", "terminations": ["Pr, with Si at 1.26 Å beneath it as cut", "Si, with 2 Re at 1.45 Å beneath it as cut"]}, "method": {"name": "r²SCAN on a slab", "program": "our DFT code", "known_error": "In our r²SCAN tests, work functions were 0.2 eV too low on average and up to 0.7 (37 faces of 16 crystals), and five elements' mean surface energies within 21% of measurement; compounds' are untested."}, "notes": ["The surface stress is rough: in our test on one face of a metal, it went from 0.8 to 1.9 N/m with the mesh and the thickness.", "The cut breaks 23.1 Pr–Re (3.39 to 3.45 Å), 23.1 Pr–Si (3.20 Å) and 5.8 Si–Si (2.52 Å) bonds per nm², for the two new faces together.", "The slab's two sides differ, so its energy and stress are their means, and any pair of numbers is in the order of the terminations.", "The slab is bare and stoichiometric. A learned potential (PET-OMat) chose its cut and starting positions, from which r²SCAN relaxed it, with its middle held. A reconstruction may have been missed, and no other thickness was tried.", "The values leave out spin–orbit coupling.", "The remaining notes are on the crystal's structure and ground state.", "A real form can lie above another if it is made at high pressure or temperature. DFT can also misrank two forms, as r²SCAN puts rutile above anatase, and hcp Co above bcc.", "Pr is calculated as trivalent, with its 4f electrons held in the core, so their moment and levels are left out. Its PAW file is pslibrary's, regenerated with an added f projector that was set by agreement with VASP.", "The ground state's values with spin–orbit coupling are our DFT code's without it, plus the changes that VASP finds in r²SCAN, since our DFT code can't add it with our PAW files that hold 4f electrons in the core."], "caution": "The crystal's structure or ground state is in some doubt; see the notes after the results.", "structure": {"cell": {"a": 4.179, "b": 13.913, "c": 4.148}, "sites": [["Pr", "2a", 0, 0, 0], ["Re", "4i", 0, 0.3027, 0], ["Re", "4j", 0, 0.1925, 0.5], ["Si", "4j", 0, 0.4095, 0.5]], "relaxed_in": "r²SCAN", "starting_structure": "a calculated one from the Materials Project", "slab": {"atoms": 14, "thickness_A": 13.9, "surface_cell": {"a": 4.15, "b": 4.18, "gamma": 90.0}}}, "values": {"mean_surface_energy_J_per_m2": 1.57, "work_function_eV": [2.76, 4.8], "mean_tensile_surface_stress_averaged_over_directions_N_per_m": -0.1, "outer_atoms_move_out_from_slab_middle_A": [{"Pr": -0.29}, {"Si": -0.15}]}, "ground_state": {"method": "r²SCAN", "program": "our DFT code", "energy_above_hull_meV_per_atom": 10, "magnetic_order_without_4f_moments": "none"}, "notes_on_the_results": {"notes": ["Another cut of this face gives 1.83 J/m².", "The remaining notes are on the crystal's structure and ground state.", "The crystal lies 10 meV per atom above another structure of this formula, one built by analogy with a form of NdRe₄Si₂, in space group Pnnm."]}, "run_times": {"this_property": ["The learned potential PET-OMat, first guess at the structure, which DFT may not use (7 atoms): 11 s on 4 vCPUs (AMD EPYC).", "The learned potential PET-OMat, screening and relaxations of candidate slabs, 3 runs (at most 112 atoms): from 36 s (1 face) to 2.6 min (13 faces) on 16 vCPUs (AMD EPYC), summing to 3.8 min.", "Our DFT code, r²SCAN relaxation in a fixed cell (14 atoms, 81 k-points, cell with vacuum, 5 steps): 68 s on 4 vCPUs (Intel Xeon Platinum 8259CL).", "Our DFT code, r²SCAN relaxation in a fixed cell (28 atoms, 49 k-points, cell with vacuum, 5 steps): 4 s on one H100 GPU.", "Our DFT code, r²SCAN relaxation in a fixed cell, 4 runs (cell with vacuum): from 54 s (28 atoms, 45 k-points, 6 steps) to 2.9 min (56 atoms, 27 k-points, 6 steps) on 16 vCPUs (Intel Xeon), summing to 8.0 min.", "Our DFT code, r²SCAN single point, 4 runs: from 51 s (7 atoms, 1,820 k-points) to 72 s (14 atoms, 10×10×10 k-mesh) on 4 vCPUs, summing to 4.0 min.", "Our DFT code, r²SCAN single point, 8 runs: from 23 s (7 atoms, 1,904 k-points) to 3.2 min (56 atoms, 52 k-points, cell with vacuum) on 16 vCPUs (Intel Xeon), summing to 10 min.", "Together these used 6.2 vCPU-hours and 4 s of an H100.", "These runs were for 6 cuts of its faces together."]}}